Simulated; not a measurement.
{"formula": "La2Ga3Si", "space_group": "Pmm2", "property": "plasma frequency and Fermi velocity", "method": {"name": "r²SCAN", "program": "The DFT code and BoltzTraP2 26.3.1", "known_error": "In our tests on 28 metals, its plasma frequencies missed the measured ones by 13% in the median and were mostly too high, most of all in the magnets Fe and FeSn, at 1.7 and 2.6 times the measured."}, "notes": ["BoltzTraP2 interpolated the bands from 640 irreducible k-points. The sums over the Fermi surface are at 300 K, without spin–orbit coupling. The plasma frequency is Drude's, unscreened. All electrons are taken to have one mean free path λ, which isn't calculated. Correlations that make electrons heavier are left out."], "values": {"plasma_frequency_eV": 3.52, "rms_fermi_velocity_1e5_m_per_s": 5.4, "resistivity_times_mean_free_path_1e-16_ohm_m2": 22.3, "lowest_plasma_frequency_eV": 3.13, "highest_plasma_frequency_eV": 3.88, "resistivity_times_mean_free_path_along_best_axis_1e-16_ohm_m2": 18.5, "resistivity_times_mean_free_path_along_worst_axis_1e-16_ohm_m2": 27.5}, "structure": {"cell": {"a": 4.227, "b": 4.492, "c": 7.317}, "sites": [["La", "1a", 0, 0, 0], ["La", "1c", 0.5, 0, 0.4914], ["Ga", "1b", 0, 0.5, 0.3296], ["Ga", "1b", 0, 0.5, 0.6649], ["Ga", "1d", 0.5, 0.5, 0.8295], ["Si", "1d", 0.5, 0.5, 0.1606]], "relaxed_in": "r²SCAN", "starting_structure": "a calculated one from the Alexandria database"}, "ground_state": {"method": "r²SCAN", "program": "dft", "energy_above_hull_meV_per_atom": 0, "magnetic_order": "none"}, "notes_on_the_results": {"notes": ["The plasma frequency is 3.88 eV along a, 3.50 along c and 3.13 along b, with a root mean square of 3.52. On their own k-mesh, these sums have 0.38 states per eV and atom at the Fermi level.", "The resistivity times λ is 18.5 × 10⁻¹⁶ Ω m² along a, 22.8 along c and 27.5 along b, with a harmonic mean of 22.3."]}, "run_times": {"this_property": ["r²SCAN single point with band energies (6 atoms, 336 k-points, bands at 105 k-points): 31 s on 4 vCPUs (AMD EPYC).", "r²SCAN single point with band energies, 4 runs (6 atoms, 336 k-points): from 14 s to 15 s (both of those: bands at 320 k-points) on 16 vCPUs (AMD EPYC), summing to 59 s.", "BoltzTraP2, band interpolation and Boltzmann transport, 3 runs (6 atoms): from 3 s (4 bands, 105 irreducible k-points) to 5 s (4 bands, 640 irreducible k-points) on 4 vCPUs (Intel Xeon), summing to 11 s.", "Together these used 19 vCPU-minutes."]}}